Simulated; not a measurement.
{"fragment": "chd", "formula": "C6H8", "abbreviations": {"chd": "1,3-cyclohexadiene, C6H8"}, "face": "Mo(111)", "about": "Part of a network of reactions for the thermal atomic layer deposition of Mo on itself. The slab was cut from the crystal at rev-vdW-DF2's lattice (a = 3.149 Å), and is 9.7 Å thick, with its lowest 50% of atoms held. In rev-vdW-DF2 its surface energy is 8% above that of the lowest face that was tried, (110). In rev-vdW-DF2's tests of this slab with Cl, CO and an adatom, a finer k-mesh than the energies' moved an energy of adsorption by up to 0.03 eV (1.5%), a wider cell (where the site was the same) by 0.010 eV (0.6%), and more held layers by 0.06 eV (3.7%), where the percentages are of those energies' mean size.", "method": "Plane-wave PAW DFT. rev-vdW-DF2 made the structures and vibrations, from starts that learned potentials proposed, and r²SCAN+rVV10, optB88-vdW and RPBE are single points on those structures. optB88-vdW is close kin to rev-vdW-DF2, so their agreement shows little, and RPBE has no dispersion, so it binds large fragments too weakly. A star marks what is adsorbed. Each fragment is alone in its cell on a clean face, where a film that grows is crowded and rough. Energies are electronic, with no zero-point energy unless they say so. The slab is Mo84, with its lowest 42 atoms held, in a cell of 1.20 nm² by 27.5 Å, with a dipole correction. Its k-mesh is 2×2 shifted for structures and 3×3 shifted for energies, which are extrapolated from a Gaussian smearing of 0.2 eV. Each energy had a search for lower electronic states. rev-vdW-DF2's also tested for a magnet, and the other methods have spin only where it found one. Free molecules and solids were relaxed in rev-vdW-DF2 too, in cells and meshes of their own, and each method has one cutoff for them and the slab. Atoms count as bonded within 1.22 times the sum of their covalent radii plus 0.1 Å, and hollows of different stacking aren't told apart. Wavenumbers are with the slab held still, so by the reduced mass the stretch of a bond to one of its atoms is too low, by up to about half where that atom is much the lighter.", "search": "The learned potential PET-MAD relaxed 112 starts, which were made by docking it at random sites. It then tried 96 changes to the lowest. Another learned potential relaxed 144 more starts. DFT relaxed 4 of the proposed structures.", "known_errors": ["Against 9 binding energies of H, O and small molecules on Ru, Rh and Ir, derived from measurements, the mean absolute error was 0.33 eV (29% of the mean size) in rev-vdW-DF2, 0.49 (43%) in r²SCAN+rVV10, 0.33 (29%) in optB88-vdW and 0.29 (25%) in RPBE. In rev-vdW-DF2, all of them were too strong. RPBE's error is mostly that of NH₃ and two alkanes, which it binds too weakly or not at all. In rev-vdW-DF2, 7 differences between them of over 0.2 eV (0.61 on average) were 25% off, and 100% had the right sign. So rev-vdW-DF2 missed our pass mark (0.2 eV and 25%, with differences under 50% off and 85% right in sign). Trends between faces are barely tested. No measured case had a halogen, a precursor or a large ligand, or was on Mo or a compound.", "A random 75 early fragments were searched again, about three times as hard and from another seed. In rev-vdW-DF2 that found a state over 0.1 eV lower (3% of a mean formation energy) in 6 of them, by at most 0.8 eV. The larger ones among them had had about 50 to 65 starts on PET-MAD, where later ones have 112."], "first_starts_that_became_something_else_on_PET-MAD": {"cyclo[CCHCH2CH2CHCH]* + H*": 7}, "adsorption_energy_eV": {"reaction": "chd(g) → chd*", "rev-vdW-DF2": -2.48, "r²SCAN+rVV10": -2.82, "optB88-vdW": -2.37, "RPBE": -0.95, "range": "1.87 eV, 87% of their mean size (0.45 eV without RPBE)", "signs": "agree"}, "formation_energy_eV": {"reaction": "6 CH4(g) → chd* + 8 H2(g)", "rev-vdW-DF2": 4.07, "r²SCAN+rVV10": 4.58, "optB88-vdW": 4.13, "RPBE": 6.31, "range": "2.24 eV, 47% of their mean size (0.51 eV without RPBE)", "signs": "agree"}, "desorption": {"about": "Whole, by detailed balance with an ideal gas, assuming that every collision sticks with no barrier, on 15 sites a nm². It may react sooner. The adsorbate's atoms vibrate harmonically on a rigid slab, with imaginary modes and those under 50 cm⁻¹ raised to that, which understates the entropy of what is loosely bound.", "°C": [200, 300, 400], "rev-vdW-DF2_zero_point_change_on_adsorbing_eV": -0.07, "free_energy_of_adsorption_at_10_Pa_eV": {"rev-vdW-DF2": [-1.18, -0.9, -0.62], "r²SCAN+rVV10": [-1.52, -1.24, -0.96], "optB88-vdW": [-1.07, -0.79, -0.51], "RPBE": [0.35, 0.64, 0.92]}, "log10_rate_constant_per_s": {"rev-vdW-DF2": [-8.6, -4.0, -0.8], "r²SCAN+rVV10": [-12.2, -7.0, -3.3], "optB88-vdW": [-7.5, -3.0, 0.1], "RPBE": [7.7, 9.5, 10.7], "range": [19.9, 16.5, 14.0], "range_without_RPBE": [4.7, 4.0, 3.4]}}, "in_rev-vdW-DF2": {"bonded": "C to 1 Mo (×3); C to 2 Mo (×2); H to 1 Mo (×2)", "bonds_to_the_slab_Å": {"C1–Mo(s)": [2.66], "C3–Mo(s)": [2.25, 2.47], "H4–Mo(s)": [2.15], "C5–Mo(s)": [2.31, 2.38], "C10–Mo(s)": [2.65], "H11–Mo(s)": [2.17], "C13–Mo(s)": [2.27]}, "own_bonds_Å": {"C1–C3": 1.45, "C3–C5": 1.49, "C5–C7": 1.53, "C7–C10": 1.53, "C10–H11": 1.16, "C1–C13": 1.4, "C10–C13": 1.5}, "bader_charge_e": -0.88, "bader_charges_e": {"C1": -0.08, "C3": -0.29, "C5": -0.33, "C7": 0.04, "C10": -0.02, "C13": -0.21}, "work_function_eV": {"clean": 4.27, "with_it": 3.74}, "d_band_centre_of_the_bonded_atoms_when_clean_eV": -0.12, "largest_move_of_a_slab_atom_Å": 0.18, "wavenumbers_cm-1": "93 118 147 178 223 239 353 388 504 512 538 663 703 791 831 860 873 901 949 984 1019 1025 1065 1104 1159 1178 1226 1257 1285 1307 1355 1411 1426 1465 2304 2619 2774 2872 2902 2977 3047 3059", "poses_and_their_eV_above_it_on_the_structures_mesh": [["C to 2 Mo (×2); H to 1 Mo; C to 1 Mo (×2)", -0.01], ["C to 1 Mo (×3); C to 2 Mo (×2); H to 1 Mo (×2)", 0.0], ["C to 2 Mo (×2); C to 1 Mo (×2)", 0.17], ["C to 1 Mo (×2); C to 2 Mo (×2)", 0.2]], "structure_Å": "C1 0.00 0.00 1.96; H2 0.03 1.09 2.01; C3 1.23 -0.68 1.58; H4 2.16 -0.17 1.98; C5 1.24 -2.17 1.65; H6 2.27 -2.51 1.92; C7 0.19 -2.77 2.59; H8 0.12 -3.87 2.45; H9 0.49 -2.61 3.64; C10 -1.20 -2.16 2.38; H11 -1.61 -2.61 1.41; H12 -1.93 -2.51 3.13; C13 -1.17 -0.66 2.33; H14 -1.98 -0.08 2.79; Mo(s) -1.76 -0.85 0.15; Mo(s) 0.86 -1.33 -0.54; Mo(s) 2.60 0.68 0.05; Mo(s) 1.67 -3.78 0.06"}, "run_times": ["a search for a fragment's poses with the learned potential PET-MAD (98 atoms): 712 s on 16 vCPUs (AMD EPYC).", "relaxations with a learned potential, and not DFT (98 atoms): 19 s on one shared H100.", "rev-vdW-DF2 relaxation of a slab, 5 runs (84 to 98 atoms): 71 to 1,233 s each on 16 vCPUs (AMD EPYC, Intel Xeon).", "rev-vdW-DF2 single point on a slab, with a search for lower electronic states, 4 runs (84 to 98 atoms): 73 to 892 s each on 16 vCPUs (AMD EPYC, Intel Xeon).", "r²SCAN+rVV10 single point on a slab, with a search for lower electronic states, 2 runs (84 to 98 atoms): 220 to 306 s each on 16 vCPUs (AMD EPYC).", "optB88-vdW single point on a slab, with a search for lower electronic states, 2 runs (84 to 98 atoms): 70 to 182 s each on 16 vCPUs (AMD EPYC).", "RPBE single point on a slab, with a search for lower electronic states, 2 runs (84 to 98 atoms): 80 to 113 s each on 16 vCPUs (AMD EPYC, Intel Xeon).", "rev-vdW-DF2 force constants of an adsorbate by finite differences in the DFT code, 3 runs (98 atoms): 669 to 710 s each on 16 vCPUs (AMD EPYC)."]}